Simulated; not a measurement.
{"formula": "InGaSb2", "space_group": "I-42d", "property": "electronic permittivity and Born charges", "method": {"name": "HSE06 perturbation theory, with the ions held, on the structure from r²SCAN+rVV10", "program": "dft", "known_error": "In our tests of HSE06 on 19 crystals without moments, the electronic permittivity was typically 2% from the measured one, and at worst 35% too low."}, "notes": ["The structure's stability wasn't tested in HSE06.", "The remaining notes are on the crystal's structure and ground state.", "The ground state's two gaps alone don't show whether spin–orbit coupling has inverted the bands.", "With spin–orbit coupling a gap in r²SCAN+rVV10 is usually too narrow, unless the bands are inverted, so it needn't be nearer the real one than the gap without."], "caution": "Some of these results are doubtful; see the notes after them.", "values": {"electronic_permittivity": null, "refractive_index": null, "principal_refractive_indices": null, "birefringence": null, "reflectance_below_the_gap": null, "electronic_polarisability_Å3_per_formula_unit": null, "electronic_permittivity_tensor": null, "born_charges_e": null}, "structure": {"cell": {"a": 6.322, "c": 12.562}, "sites": [["In", "4a", 0, 0, 0], ["Ga", "4b", 0, 0, 0.5], ["Sb", "8d", 0.2729, 0.25, 0.125]], "relaxed_in": "r²SCAN+rVV10", "starting_structure": "a calculated one from the Alexandria database"}, "ground_state": {"method": "r²SCAN+rVV10", "program": "dft", "energy_above_hull_meV_per_atom": 5, "magnetic_order": "none"}, "notes_on_the_results": {"notes": ["The numbers that follow are only as calculated, and are too unsure to count as results. The response to a field didn't converge with the k-points of our usual mesh, and no finer one was run.", "Electronic permittivity ε∞, with the ions held: 12.48 in the plane of a and b and 12.39 along c, with a mean of 12.45. Well below the gap and above the vibrations, the mean gives a refractive index of 3.528, and the birefringence is 0.013, with the lower index for a field along c.", "Born charges in e, as means over directions: In +2.23, Ga +1.98, Sb −2.11.", "Where the gap without exact exchange is narrow or closed, as it is here, HSE06's electronic permittivity can be far off.", "Spin–orbit coupling more than halves the gap in r²SCAN+rVV10, so these values, which leave it out, may be far off.", "The remaining notes are on the crystal's structure and ground state.", "In r²SCAN+rVV10, a gap as narrow as this crystal's is often half the real one, or less."]}, "run_times": {"this_property": ["HSE06 single point (8 atoms, 32 k-points): 35 s on 16 vCPUs (AMD EPYC).", "HSE06 DFPT permittivity and Born charges with their ground state (8 atoms, 32 k-points): 7.5 min on 16 vCPUs (AMD EPYC).", "Together these used 2.1 vCPU-hours."]}}